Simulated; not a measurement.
{"formula": "Cd2TeSe", "space_group": "R3m", "property": "surface energy and band edges", "of": {"face": "(0 1 -1 5)", "terminations": ["Cd, with Te at 0.27 Å beneath it as cut", "Se, with Cd at 0.45 Å beneath it as cut"]}, "method": {"name": "r²SCAN+rVV10 on a slab", "program": "dft"}, "notes": ["The cut breaks 4.6 Cd–Te (2.78 to 2.82 Å) and 2.3 Cd–Se (2.69 Å) bonds per nm², for the two new faces together.", "The slab's two sides differ, so its energy and stress are their means, and any pair of numbers is in the order of the terminations.", "The slab is bare and stoichiometric. A learned potential (PET-OMat) chose its cut.", "The values leave out spin–orbit coupling.", "The remaining notes are on the crystal's structure and ground state.", "Without spin–orbit coupling, a narrow gap in r²SCAN+rVV10 of a compound of Sb, Te, Hg or Tl can be too wide as well as too narrow.", "With spin–orbit coupling a gap in r²SCAN+rVV10 is usually too narrow, so it needn't be nearer the real one than the gap without."], "caution": "Some of these results are doubtful; see the notes after them.", "structure": {"cell": {"a": 4.462, "c": 21.862}, "sites": [["Cd", "3a", 0, 0, 0], ["Cd", "3a", 0, 0, 0.4894], ["Te", "3a", 0, 0, 0.6184], ["Se", "3a", 0, 0, 0.1207]], "relaxed_in": "r²SCAN+rVV10", "starting_structure": "a calculated one from the Alexandria database", "slab": {"atoms": 28, "thickness_A": 20.3, "surface_cell": {"a": 4.46, "b": 9.98, "gamma": 77.1}}}, "values": {"mean_surface_energy_J_per_m2": null, "ionisation_energy_eV": null, "electron_affinity_eV": null}, "ground_state": {"method": "r²SCAN+rVV10", "program": "dft", "energy_above_hull_meV_per_atom": 19, "magnetic_order": "none"}, "notes_on_the_results": {"notes": ["As cut, the slab seems to have an electric field inside, from a polar cut or from charge that passes between its sides, and it wasn't relaxed. Another termination of this face needn't have one. Such a field tilts a slab's levels, and makes its energy depend on its thickness. So its figures are unreliable, and none is given as a value."], "on_the_method": {"known_error": "None applies, since it gives no value."}}, "run_times": {"this_property": ["The learned potential PET-OMat, first guess at the structure, which DFT may not use (4 atoms): 10 s on 4 vCPUs (Intel Xeon).", "The learned potential PET-OMat, screening and relaxations of candidate slabs, 4 runs (at most 128 atoms): from 48 s (1 face) to 5.7 min (12 faces) on 16 vCPUs, summing to 8.9 min.", "r²SCAN+rVV10 relaxation in a fixed cell, 4 runs (cell with vacuum): from 47 s (28 atoms, 9 k-points, 4 steps) to 75 s (40 atoms, 9 k-points, 5 steps) on 16 vCPUs (AMD EPYC), summing to 3.9 min.", "r²SCAN+rVV10 single point, 15 runs (cell with vacuum): from 21 s (28 atoms, 9 k-points) to 4.0 min (40 atoms, 52 k-points) on 16 vCPUs (AMD EPYC), summing to 21 min.", "r²SCAN+rVV10 single point, 6 runs (4 atoms): from 15 s (256 k-points) to 2.2 min (1,794 k-points) on 4 vCPUs (AMD EPYC), summing to 5.2 min.", "r²SCAN+rVV10 single point with band energies, 2 runs (40 atoms, cell with vacuum): 98 s (16 k-points, bands at 20 k-points) and 1.9 min (21 k-points, bands at 21 k-points) on 16 vCPUs (AMD EPYC).", "r²SCAN+rVV10 single point with band energies, 2 runs (4 atoms, bands at 1 k-point): 6 s (108 k-points) and 7 s (196 k-points) on 4 vCPUs (AMD EPYC).", "HSE06 single point (4 atoms, 108 k-points): 11 s on 16 vCPUs (AMD EPYC).", "HSE06 single point, 2 runs (28 atoms, cell with vacuum): 19 min (9 k-points) and 19 min (8 k-points) on 16 vCPUs (AMD EPYC).", "Together these used 20 vCPU-hours.", "These runs were for 6 cuts of its faces together."]}}